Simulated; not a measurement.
{"formula": "Ag2Au4Zn5", "space_group": "P2/m", "property": "relaxed structure and formation energy", "method": {"name": "r²SCAN", "program": "dft", "known_error": "On alloys and other crystals with few anions or none in our tests, it missed measured formation enthalpies by 0.05 eV per atom and volumes by 1.5% on average. Its competing phases and elements may have used any of our builds. Put on one zero, their energies agreed within 0.13 meV per atom in nine of ten, but about one magnetic run in fifty ended in another state."}, "notes": ["The values with spin–orbit coupling rest on a further run, with no atom moved. All the others leave it out.", "The hull is built from a list of measured and predicted phases of these elements, in the same method. Most of those were relaxed by a learned potential and then loosely by DFT, which in a few left the potential's cell as it was.", "In our tests the cohesive energies of 22 transition metals missed by 0.4 eV per atom on average, and a compound carries its elements' errors in proportion.", "The states at the Fermi level are averaged over about 0.1 eV.", "A label such as Au1 counts that element's sites, in the structure's order.", "The formation energy is relative to fcc Ag, fcc Au and hcp Zn.", "Our list of phases has no other structure of this formula, so none was compared."], "structure": {"cell": {"a": 7.251, "b": 2.866, "c": 9.039, "beta": 105.68}, "sites": [["Ag", "2m", 0.3315, 0, 0.5976], ["Au", "2n", 0.2287, 0.5, 0.8685], ["Au", "2n", 0.2994, 0.5, 0.3101], ["Zn", "1a", 0, 0, 0], ["Zn", "2m", 0.0127, 0, 0.3545], ["Zn", "2m", 0.4306, 0, 0.1163]], "relaxed_in": "r²SCAN", "before_relaxation": {"source": "a calculated one from the Alexandria database", "space_group": "P2/m", "cell": {"a": 7.288, "b": 2.942, "c": 9.092, "beta": 106.15}, "sites": [["Ag", "2m", 0.3415, 0, 0.5925], ["Au", "2n", 0.2322, 0.5, 0.8668], ["Au", "2n", 0.286, 0.5, 0.3001], ["Zn", "1a", 0, 0, 0], ["Zn", "2m", 0.0066, 0, 0.357], ["Zn", "2m", 0.4303, 0, 0.1162]]}}, "values": {"formation_energy_eV_per_atom": -0.131, "energy_above_hull_meV_per_atom": 56, "cohesive_energy_eV_per_atom": 2.57, "band_gap_eV": 0.0, "states_at_fermi_level_per_eV_per_atom": 0.24, "unenhanced_sommerfeld_coefficient_mJ_per_K2_per_mol_of_atoms": 0.57, "density_g_per_cm3": 12.22, "volume_Å3_per_atom": 16.44, "magnetic_order": "none", "formation_energy_with_spin_orbit_eV_per_atom": -0.139, "band_gap_with_spin_orbit_eV": 0.0, "states_at_fermi_level_with_spin_orbit_per_eV_per_atom": 0.25, "dimensions_of_bonding": 3, "is_polar": false, "nearest_neighbours_Å": {"Zn–Zn": 2.56, "Au–Zn": 2.63, "Ag–Zn": 2.65}, "neighbours": {"Ag": "3 Zn (1 at 2.65, 1 at 2.69 and 1 at 2.72 Å), 3 Ag (2 at 2.87 and 1 at 3.38 Å) and 6 Au (2 at 2.92, 2 at 2.95 and 2 at 3.10 Å)", "Au1": "8 Zn (4 at 2.70, 2 at 2.73 and 2 at 2.83 Å), 2 Au at 2.87 Å and 2 Ag at 3.10 Å", "Au2": "6 Zn (2 at 2.63, 2 at 2.64 and 2 at 3.37 Å), 2 Au at 2.87 Å and 4 Ag (2 at 2.92 and 2 at 2.95 Å)", "Zn1": "8 Au (4 at 2.70 and 4 at 3.37 Å) and 6 Zn (2 at 2.87, 2 at 3.01 and 2 at 3.18 Å)", "Zn2": "4 Au (2 at 2.64 and 2 at 2.70 Å), 2 Ag at 2.65 and 2.72 Å and 4 Zn (1 at 2.69, 2 at 2.87 and 1 at 3.18 Å)", "Zn3": "4 Zn (1 at 2.56, 2 at 2.87 and 1 at 3.01 Å), 6 Au (2 at 2.63, 2 at 2.73 and 2 at 2.83 Å) and 1 Ag at 2.69 Å"}, "lowest_mixture_of_other_formulas": [{"formula": "AgAuZn", "space_group": "P6_3/mmc", "share_of_atoms": 0.545, "formation_energy_eV_per_atom": -0.169, "structure_is_by_analogy": true}, {"formula": "Au2Zn3", "space_group": "Cmcm", "share_of_atoms": 0.455, "formation_energy_eV_per_atom": -0.211, "structure_is_from": "Alexandria"}], "energy_above_that_mixture_meV_per_atom": 56}, "notes_on_the_results": {"notes": ["DFT reaches this structure both by itself and after a learned potential has taken the relaxation's first steps. No distortion of lower symmetry was looked for, except any that an order of spins or orbitals brings, so the crystal may be unstable against one.", "No lower state came from starting with parallel spins."]}, "run_times": {"relaxation_and_ground_state": ["The learned potential PET-MAD, first guess at the structure, which DFT may not use (11 atoms): 16 s on 4 vCPUs (AMD EPYC).", "r²SCAN single point, 3 runs (11 atoms): from 9 s (180 k-points, light settings) to 14 s (48 k-points, spin-polarised) on 4 vCPUs (Intel Xeon), summing to 35 s.", "r²SCAN single point, 3 runs (11 atoms): from 8 s (180 k-points, spin-polarised, light settings) to 13 s (480 k-points) on 16 vCPUs, summing to 31 s.", "r²SCAN relaxation, 4 runs (11 atoms): from 9 s (72 k-points, 5 steps) to 34 s (480 k-points, 6 steps) on 16 vCPUs (AMD EPYC), summing to 82 s.", "r²SCAN single point with band energies (11 atoms, 240 k-points, bands at 351 k-points): 17 s on 16 vCPUs (Intel Xeon).", "r²SCAN single point with density of states (11 atoms, 120 k-points, 960-point k-mesh for the density of states): 15 s on 16 vCPUs (Intel Xeon).", "r²SCAN+SOC single point with density of states (11 atoms, 120 k-points, 960-point k-mesh for the density of states): 45 s on 16 vCPUs (AMD EPYC).", "Together these used 54 vCPU-minutes."]}}